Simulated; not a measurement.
{"formula": "Cs2O", "space_group": "R-3m", "property": "phonon spectrum", "method": {"name": "harmonic phonons by finite displacements in r²SCAN+rVV10", "program": "The DFT code for the forces and phonopy 4.13 for the interpolation, with our own scripts for the force constants and sums", "known_error": "In our tests of r²SCAN on insulators without moments, the highest optical frequency at Γ, without any longitudinal shift, was typically 1.3% from the measured one (91 crystals) and the entropy at 298 K 1.2% (62), with nine in ten within about 6 and 4%, but one soft polar mode was 30% too low."}, "notes": ["The force constants are from frozen waves at 8 distinct wavevectors, on a superlattice that is at least 16 Å across.", "The LO–TO splitting is from Born charges and ε∞ found by perturbation theory with r²SCAN.", "The optical frequencies at Γ are without the shift of the longitudinal modes.", "The sums over the modes are given whether or not the crystal survives to each temperature, and leave out anharmonicity and thermal expansion.", "An instability between the calculated wavevectors could be missed, as could a weak one to a uniform strain.", "The Debye temperature is that of a Debye spectrum with the same mean frequency, and can lie far from the usual one, which rests on the sound waves.", "The dispersion's lines are in the reciprocal axes of the conventional cell, and run from Γ up to the wave that doubles the primitive cell. A point with * is interpolated, which is least sure for the lowest branches, and can make a real mode imaginary. At ζ = 0 the longitudinal modes have their shift for that direction.", "Wavevectors q are in the reciprocal axes of the conventional cell.", "The remaining notes are on the crystal's structure and ground state.", "The gap in r²SCAN+rVV10 is typically 20 to 30% too narrow, by our tests."], "structure": {"cell": {"a": 4.132, "c": 19.421}, "sites": [["Cs", "6c", 0, 0, 0.2553], ["O", "3a", 0, 0, 0]], "relaxed_in": "r²SCAN+rVV10", "starting_structure": "a measured one from the Crystallography Open Database"}, "values": {"has_imaginary_modes": false, "highest_frequency_cm-1": 340, "optical_frequencies_at_gamma_cm-1": [55, 55, 109, 172, 172, 285], "highest_longitudinal_frequency_at_gamma_cm-1": 340, "frequencies_at_zone_boundary_cm-1": {"q = (0, 0, 3/2)": [18, 18, 33, 52, 52, 100, 169, 169, 339], "q = (0, 1/2, 1)": [35, 46, 52, 68, 92, 101, 148, 168, 298], "q = (1/2, 0, 1/2)": [47, 47, 50, 81, 83, 95, 152, 164, 278]}, "dispersion_cm-1": {"(ζ, 0, 0)": {"ζ = 0": [0, 0, 0, 55, 55, 109, 172, 285, 307], "ζ = 3/8*": [39, 41, 55, 70, 83, 97, 167, 171, 293], "ζ = 3/4": [26, 33, 51, 52, 78, 100, 168, 240, 258], "ζ = 9/8*": [22, 24, 32, 53, 60, 101, 164, 215, 314], "ζ = 3/2": [35, 46, 52, 68, 92, 101, 148, 168, 298]}, "(ζ, ζ, 0)": {"ζ = 0": [0, 0, 0, 55, 55, 109, 172, 285, 307], "ζ = 1/6*": [31, 37, 54, 62, 72, 100, 162, 225, 288], "ζ = 1/4": [42, 56, 62, 74, 76, 93, 151, 205, 264], "ζ = 1/3*": [36, 60, 62, 82, 82, 88, 145, 230, 235], "ζ = 1/2": [35, 46, 52, 68, 92, 101, 148, 168, 298]}, "(0, 0, ζ)": {"ζ = 0": [0, 0, 0, 55, 55, 109, 172, 172, 340], "ζ = 3/8*": [8, 8, 13, 54, 54, 107, 171, 171, 340], "ζ = 3/4*": [14, 14, 23, 53, 53, 104, 170, 170, 340], "ζ = 9/8*": [17, 17, 30, 52, 52, 101, 169, 169, 339], "ζ = 3/2": [18, 18, 33, 52, 52, 100, 169, 169, 339]}}, "density_of_states": {"bin_width_cm-1": 20, "percent_of_modes": [2, 14, 21, 14, 15, 3, 0, 5, 8, 2, 4, 2, 3, 4, 4, 1, 0]}, "mean_frequency_cm-1": 112, "mean_frequency_by_element_cm-1": {"Cs": 66, "O": 204}, "debye_temperature_of_the_mean_frequency_K": 215, "widest_gap_cm-1": 35, "branch_groups": [{"branches": 6, "range_cm-1": [0, 109], "kinetic_energy_percent": {"Cs": 97}}, {"branches": 3, "range_cm-1": [144, 340], "kinetic_energy_percent": {"O": 93}}], "zero_point_energy_meV_per_atom": 20.9, "vibrational_free_energy_meV_per_atom": {"50 K": 19, "100 K": 10, "200 K": -22, "298 K": -66, "600 K": -243, "1000 K": -538}, "vibrational_entropy_J_per_K_mol_atoms": {"50 K": 11.2, "100 K": 22.8, "200 K": 37.7, "298 K": 47.2, "600 K": 64.3, "1000 K": 77.0}, "isochoric_heat_capacity_J_per_K_mol_atoms": {"50 K": 13.7, "100 K": 19.5, "200 K": 23.1, "298 K": 24.1, "600 K": 24.7, "1000 K": 24.9}, "isochoric_specific_heat_at_298_K_J_per_g_K": 0.256, "mean_on_site_force_constant_N_per_m": {"Cs": 44, "O": 44}, "rms_displacement_along_one_axis_at_298_K_Å": {"Cs": 0.169, "O": 0.194}, "rms_displacement_along_one_axis_at_0_K_Å": {"Cs": 0.05, "O": 0.082}, "rms_displacement_by_axis_at_298_K_Å": {"Cs": {"c": 0.173, "perpendicular to c": 0.168}, "O": {"c": 0.245, "perpendicular to c": 0.162}}}, "measured": ["The measured heat capacity is 25.33 J/(K·mol of atoms), at 298.15 K, by adiabatic calorimetry (Flotow and Osborne, The Journal of Chemical Thermodynamics, 1974).", "The measured standard entropy is 48.96 J/(K·mol of atoms), at 298.15 K, by adiabatic calorimetry (Flotow and Osborne, The Journal of Chemical Thermodynamics, 1974).", "A measured heat capacity is at constant pressure, and so tends to lie above one at constant volume. It also includes any share of the spins and of the conduction electrons.", "A measured entropy includes any share of the spins and of the conduction electrons, and what expansion adds, which a value at a fixed volume leaves out.", "Measured: heat capacity 76 J/(mol K) (298 K).", "Measured: heat capacity 75.98 J/(mol K) (298 K).", "Measured: standard entropy 146.9 J/(mol K), or 48.97 J/(K·mol of atoms) (hexagonal, 298 K).", "Measured: standard entropy 146.9 J/(mol K), or 48.97 J/(K·mol of atoms) (298.15 K, evaluated compilation)."], "ground_state": {"method": "r²SCAN+rVV10", "program": "dft", "energy_above_hull_meV_per_atom": 0, "magnetic_order": "none"}, "notes_on_the_results": {"notes": ["The zone's boundary is listed only where a wave doubles the cell. The softest mode there has 94% of its kinetic energy on Cs, and moves the atoms mostly perpendicular to c."]}, "run_times": {"this_property": ["r²SCAN+rVV10 single point, 15 runs: from 8 s (3 atoms, 256 k-points) to 21 s (6 atoms, 128 k-points) on 4 vCPUs (AMD EPYC), summing to 3.9 min.", "r²SCAN+rVV10 single point, 12 runs (12 atoms, 64 k-points): 10 to 15 s each on 16 vCPUs (AMD EPYC), summing to 2.4 min.", "r²SCAN DFPT permittivity and Born charges with their ground state (3 atoms, 196 k-points, further k-points of its own for the field's response): 18 s on 4 vCPUs (AMD EPYC).", "phonopy, phonon spectrum and thermal properties from given force constants (3 atoms): 2 s on 4 vCPUs (AMD EPYC).", "phonopy, phonon density of states from given force constants (3 atoms): 2 s on 4 vCPUs (AMD EPYC).", "phonopy, phonon dispersion from given force constants (3 atoms): 2 s on 4 vCPUs (AMD EPYC).", "Together these used 56 vCPU-minutes."]}}